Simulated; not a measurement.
{"formula": "CsInTe2", "space_group": "C2/c", "property": "relaxed structure and formation energy", "method": {"name": "r²SCAN+rVV10", "program": "dft", "known_error": "On compounds with a large volume per atom in our tests, it missed measured formation enthalpies by 0.06 eV per atom and volumes by 1.7% on average. Its competing phases and elements may have used any of our builds. Put on one zero, their energies agreed within 0.13 meV per atom in nine of ten, but about one magnetic run in fifty ended in another state."}, "notes": ["A learned potential took the relaxation's first steps, and DFT finished it. No distortion of lower symmetry was looked for, except any that an order of spins or orbitals brings, so the crystal may be unstable against one.", "The values with spin–orbit coupling rest on a further run, with no atom moved. All the others leave it out.", "The hull is built from a list of measured and predicted phases of these elements, in the same method. Most of those were relaxed by a learned potential and then loosely by DFT, which in a few left the potential's cell as it was.", "A label such as Cs1 counts that element's sites, in the structure's order.", "The formation energy is relative to bcc Cs, fcc In and trigonal Te.", "The gap in r²SCAN+rVV10 is typically 20 to 30% too narrow, by our tests.", "With spin–orbit coupling a gap in r²SCAN+rVV10 is usually too narrow, so it needn't be nearer the real one than the gap without."], "caution": "Some of these results are doubtful; see the notes after them.", "values": {"formation_energy_eV_per_atom": -0.917, "energy_above_hull_meV_per_atom": 0, "cohesive_energy_eV_per_atom": 3.02, "band_gap_eV": 1.91, "gap_is_direct": true, "least_direct_gap_eV": 1.91, "density_g_per_cm3": 4.87, "volume_Å3_per_atom": 42.9, "magnetic_order": "none", "formation_energy_with_spin_orbit_eV_per_atom": -0.913, "band_gap_with_spin_orbit_eV": 1.7, "least_direct_gap_with_spin_orbit_eV": 1.7, "dimensions_of_bonding": 3, "is_polar": false, "nearest_neighbours_Å": {"In–Te": 2.78, "Cs–Te": 3.78}, "neighbours": {"Cs1": "8 Te (6 at 3.78 to 3.91 and 2 at 4.39 to 4.46 Å) and 2 Cs at 4.37 and 4.40 Å", "Cs2": "8 Te at 3.89 to 4.47 Å and 2 Cs at 4.37 and 4.40 Å", "In1 and In2": "4 Te at 2.78 to 2.81 Å [InTe₄ tetrahedron, angles 102 to 114°]", "Te1, Te2 and Te5": "2 In at 2.78 to 2.79 Å (101 to 102° apart) and 4 Cs at 3.90 to 3.96 Å", "Te3 and Te4": "2 In at 2.79 to 2.81 Å (103° apart) and 4 Cs (2 at 3.78 to 3.90 and 2 at 4.39 to 4.47 Å)"}, "lowest_mixture_of_other_formulas": [{"formula": "Cs4In2Te5", "space_group": "P-1", "share_of_atoms": 0.688, "formation_energy_eV_per_atom": -1.046, "structure_is_by_analogy": true}, {"formula": "In2Te3", "space_group": "Cc", "share_of_atoms": 0.312, "formation_energy_eV_per_atom": -0.42, "structure_is_from": "our own calculations"}], "energy_above_that_mixture_meV_per_atom": -66}, "measured": ["Measured at an unlisted temperature: a = 12.355 Å, b = 12.362 Å, c = 18.105 Å and β = 99.89° (Lin et al., Inorganic Chemistry, 2013; COD 4336326). The relaxed volume is 0.8% larger. In the measured cell, the relaxed fractional coordinates put every atom within 0.04 Å of its measured place.", "Measured on CsInTe2 (I4/mcm): band gap 2.16 eV.", "Measured: volume 42.56 Å³/atom (293 K, diffraction)."], "structure": {"cell": {"a": 12.387, "b": 12.387, "c": 18.161, "beta": 99.83}, "sites": [["Cs", "8f", 0.0354, 0.1874, 0.3966], ["Cs", "8f", 0.2158, 0.4368, 0.1125], ["In", "8f", 0.1028, 0.1871, 0.6647], ["In", "8f", 0.1463, 0.4368, 0.8334], ["Te", "4e", 0, 0.4209, 0.25], ["Te", "4e", 0, 0.9542, 0.25], ["Te", "8f", 0.0471, 0.3127, 0.9314], ["Te", "8f", 0.2042, 0.0606, 0.5679], ["Te", "8f", 0.2337, 0.188, 0.2513]], "relaxed_in": "r²SCAN+rVV10", "before_relaxation": {"source": "a measured one from the Crystallography Open Database", "space_group": "C2/c", "cell": {"a": 12.355, "b": 12.362, "c": 18.105, "beta": 99.89}, "sites": [["Cs", "8f", 0.0361, 0.1874, 0.3966], ["Cs", "8f", 0.2154, 0.4372, 0.1108], ["In", "8f", 0.1031, 0.1877, 0.6654], ["In", "8f", 0.1458, 0.4369, 0.8336], ["Te", "4e", 0, 0.4222, 0.25], ["Te", "4e", 0, 0.9527, 0.25], ["Te", "8f", 0.0461, 0.3127, 0.9304], ["Te", "8f", 0.2049, 0.0614, 0.5698], ["Te", "8f", 0.235, 0.1878, 0.2507]]}}, "notes_on_the_results": {"notes": ["Through its 4 Te, each In shares corners with 4 In (In–Te–In 101 to 103°). That count leaves out Cs.", "Another structure of this formula, one built by analogy with a form of RbInTe₂, in space group I4/mcm, lies 4 meV per atom below the crystal, which counts as a tie, and its volume is about 8% smaller.", "The relaxed crystal is itself among the listed phases, one from the Materials Project, and the Materials Project or the COD lists a sample in its space group.", "No moments survive from a start with parallel spins.", "The band gap is direct, at Γ.", "Its band edges weren't searched for again with spin–orbit coupling, so its gap with that may be too wide."]}, "run_times": {"relaxation_and_ground_state": ["The learned potential PET-MAD, first guess at the structure, which DFT may not use (32 atoms): 13 s on 4 vCPUs (AMD EPYC).", "r²SCAN+rVV10 single point, 2 runs (32 atoms, 9 k-points): 9 s and 14 s (spin-polarised) on 16 vCPUs (AMD EPYC).", "r²SCAN+rVV10 relaxation, 2 runs (32 atoms): 20 s (9 k-points, 7 steps) and 31 s (30 k-points, 4 steps) on 16 vCPUs (AMD EPYC).", "r²SCAN+rVV10 single point with band energies, 3 runs (32 atoms, 9 k-points): from 15 s (bands at 10 k-points) to 33 s (bands at 46 k-points) on 16 vCPUs (AMD EPYC), summing to 73 s.", "r²SCAN+rVV10+SOC single point with band energies (32 atoms, 9 k-points, bands at 12 k-points): 62 s on 16 vCPUs (AMD EPYC).", "Together these used 57 vCPU-minutes."]}}